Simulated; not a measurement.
{"formula": "Ta2MoSi2", "space_group": "P4/mbm", "property": "Bader charges", "method": {"name": "r²SCAN, with Bader's analysis of the density", "program": "our DFT code", "known_error": "In our tests on over 100 crystals, our DFT code's and VASP's mean charges of an element differed by 0.01 e in the median, and by about 0.3 e at most, in perchlorates, where our DFT code's match a calculation with all the electrons."}, "notes": ["A Bader charge is not an oxidation state: in a salt it's usually smaller, and in an alloy it also counts how the atoms share the space.", "Our own script averages the atoms' charges, and gives any maximum of the density on a bond between two like atoms of a non-metal or metalloid to those atoms.", "Electrons between the atoms, as in an electride, count as an atom's unless the density has a maximum there.", "The values leave out spin–orbit coupling."], "values": {"mean_charges_e": {"Ta": 1.02, "Mo": 0.04, "Si": -1.04}, "mean_basin_volumes_Å3": {"Ta": 14.3, "Mo": 16.7, "Si": 15.3}}, "structure": {"cell": {"a": 6.549, "c": 3.539}, "sites": [["Ta", "4g", 0.169, 0.669, 0], ["Mo", "2b", 0, 0, 0.5], ["Si", "4h", 0.3698, 0.8698, 0.5]], "relaxed_in": "r²SCAN", "starting_structure": "a calculated one from the Alexandria database"}, "ground_state": {"method": "r²SCAN", "program": "our DFT code", "energy_above_hull_meV_per_atom": 74, "magnetic_order": "none"}, "run_times": {"this_property": ["Our DFT code, r²SCAN single point with Bader charges (10 atoms, 576 k-points): 35 s on 4 vCPUs (AMD EPYC)."]}}